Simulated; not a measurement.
{"formula": "Li2CrVO4", "space_group": "P2/m", "property": "effective masses", "method": {"name": "r²SCAN+U without spin–orbit coupling or phonons, as the bare bands' conductivity masses, averaged over each edge's carriers at 300 K", "program": "The DFT code and BoltzTraP2 26.3.1"}, "notes": ["A carrier's mass is the harmonic mean over directions.", "The distance to the next band is the least at one k-point, among the states within 0.1 eV of the edge.", "A density-of-states mass is that of one band with both spins which would hold as many carriers.", "The moments are held in their order, which a real crystal may have lost at 300 K. Another order, even of nearly the same energy, can halve or double a heavy mass.", "These masses can depend strongly on the U, and with the same U two codes differed by a quarter in one of our tests. Real carriers in such a crystal may hop as small polarons, which are left out.", "Coordinates of k are in the reciprocal axes of the conventional cell.", "The remaining notes are on the crystal's structure and ground state.", "In our tests on oxides, the gap in r²SCAN with a U missed measured ones by 0.5 eV on average, and was about as often too wide as too narrow.", "r²SCAN+U can choose the wrong magnetic order, or give one to a crystal that really has none."], "caution": "Some of these results are doubtful; see the notes after them.", "values": {"electron_mass_mₑ": 3.4, "electron_masses_by_direction_mₑ": {"normal to the bc plane": 2.2, "along b": 4.3, "along c": 5.4}, "electron_density_of_states_mass_mₑ": 2.1, "effective_density_of_conduction_states_at_300_K_per_cm3": 7.7e+19, "conduction_bottom_at": "Γ", "distance_to_the_next_conduction_band_of_its_spin_eV": 1.58, "distance_to_the_conduction_bottom_of_the_other_spin_eV": 0.95, "hole_mass_mₑ": 3.0, "hole_masses_by_direction_mₑ": {"at 12° from a": 1.6, "along b": 4.3, "at 12° from the normal to the ab plane": 7.4}, "hole_density_of_states_mass_mₑ": 2.3, "effective_density_of_valence_states_at_300_K_per_cm3": 9e+19, "valence_top_at": "zone-boundary point k = (0, 0.5, 0)", "distance_to_the_next_valence_band_of_its_spin_eV": 0.19, "distance_to_the_valence_top_of_the_other_spin_eV": 0.72}, "structure": {"cell": {"a": 5.038, "b": 2.915, "c": 5.11, "beta": 109.55}, "sites": [["Li", "1a", 0, 0, 0], ["Li", "1e", 0.5, 0.5, 0], ["Cr", "1f", 0, 0.5, 0.5], ["V", "1g", 0.5, 0, 0.5], ["O", "2m", 0.2369, 0, 0.73], ["O", "2n", 0.2569, 0.5, 0.2717]], "relaxed_in": "r²SCAN+U (U = 1 eV on Cr and 1 eV on V)", "starting_structure": "a calculated one from the Materials Project"}, "ground_state": {"method": "r²SCAN+U", "program": "dft", "energy_above_hull_meV_per_atom": 3, "magnetic_order": "ferrimagnetic", "kind_of_order_is_decided_in_this_method": false}, "notes_on_the_results": {"notes": ["The gap of these bands, 1.06 eV, is well under HSE06's, 2.50, but HSE06 can overstate the gaps of such compounds, so either may be the nearer.", "The remaining notes are on the crystal's structure and ground state.", "The magnetic order is undecided, since the lowest states are too close to rank with confidence.", "The gap depends on the order: in r²SCAN+U and on the same k-points, another state, with opposed spins and no net moment, has a gap that is 0.12 eV wider."], "on_the_method": {"known_error": "We have no test on magnets or on bands as narrow as its electrons', whose masses depend strongly on the functional and the U, and whose real carriers often hop as small polarons."}}, "run_times": {"this_property": ["r²SCAN+U single point with band energies, 5 runs (8 atoms, 560 k-points, spin-polarised): from 13 s (bands at 200 k-points) to 45 s (bands at 320 k-points) on 16 vCPUs (Intel Xeon), summing to 1.7 min.", "BoltzTraP2, band interpolation and Boltzmann transport (8 atoms, 3 bands, 642 irreducible k-points): 13 s on 4 vCPUs (Intel Xeon).", "Together these used 29 vCPU-minutes."]}}